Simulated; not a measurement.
{"formula": "Be2SnGeP4", "space_group": "I-4", "property": "Raman spectrum", "method": {"name": "harmonic modes at Γ, from force constants, Born charges and Raman tensors by perturbation theory in r²SCAN, with Placzek's formula for a powder's areas at 532 nm and 300 K, off resonance", "program": "The DFT code, with our own scripts for the modes, their symmetries and their areas", "known_error": "In our tests on 40 insulators, half of 110 measured Raman lines were met within 1.4%, and nine in ten within 7%; the line of largest area was the one that is measured strongest in 8 of 10 crystals (whose spectra we took from memory), and no efficiency was set against a measured one."}, "notes": ["Strongest means of largest area. Widths aren't calculated, and a narrow line may stand taller.", "Only a few kinds of bond are examined in naming a mode's motion, so it may also stretch others.", "The values leave out spin–orbit coupling.", "The remaining notes are on the crystal's structure and ground state.", "The gap in r²SCAN is typically 20 to 30% too narrow, by our tests."], "caution": "Some of these results are doubtful; see the notes after them.", "structure": {"cell": {"a": 5.298, "c": 10.646}, "sites": [["Be", "2a", 0, 0, 0], ["Be", "2c", 0, 0.5, 0.25], ["Sn", "2b", 0, 0, 0.5], ["Ge", "2d", 0, 0.5, 0.75], ["P", "8g", 0.2121, 0.235, 0.1302]], "relaxed_in": "r²SCAN", "starting_structure": "a calculated one from the Open Quantum Materials Database"}, "values": {"lines_allowed_by_symmetry": 15, "strongest_line_cm-1": 326, "strongest_line_percent_of_area": 38, "strongest_line_efficiency_1e-9_per_cm_per_sr": 6400, "total_efficiency_1e-9_per_cm_per_sr": 17000, "lines": [{"frequency_cm-1": 122, "symmetry": "E", "area_percent_of_strongest": "<1", "kinetic_energy_and_motion": "Sn 41%, Ge 33%, P 24%"}, {"frequency_cm-1": 155, "symmetry": "B", "area_percent_of_strongest": 7, "kinetic_energy_and_motion": "Sn 51%, P 22%, Ge 21%"}, {"frequency_cm-1": 198, "symmetry": "B", "area_percent_of_strongest": 11, "kinetic_energy_and_motion": "P 47%, Ge 36%, Be 16%"}, {"frequency_cm-1": 222, "symmetry": "E", "area_percent_of_strongest": 17, "kinetic_energy_and_motion": "P 68%"}, {"frequency_cm-1": 312, "symmetry": "A", "area_percent_of_strongest": 18, "kinetic_energy_and_motion": "P 100%"}, {"frequency_cm-1": 326, "symmetry": "A", "area_percent_of_strongest": 100, "kinetic_energy_and_motion": "P 100%"}, {"frequency_cm-1": 329, "symmetry": "E", "area_percent_of_strongest": 1, "kinetic_energy_and_motion": "P 61%, Ge 18%"}, {"frequency_cm-1": 359, "symmetry": "B", "area_percent_of_strongest": 4, "kinetic_energy_and_motion": "P 77%"}, {"frequency_cm-1": 360, "symmetry": "E", "area_percent_of_strongest": 18, "kinetic_energy_and_motion": "P 79%"}, {"frequency_cm-1": 365, "symmetry": "A", "area_percent_of_strongest": 7, "kinetic_energy_and_motion": "P 100%"}, {"frequency_cm-1": 379, "symmetry": "B", "area_percent_of_strongest": 43, "kinetic_energy_and_motion": "P 86%"}, {"frequency_cm-1": 498, "symmetry": "E", "area_percent_of_strongest": 10, "kinetic_energy_and_motion": "Be 88%; stretches Be–P"}, {"frequency_cm-1": 554, "symmetry": "B", "area_percent_of_strongest": 6, "kinetic_energy_and_motion": "Be 86%; stretches Be–P"}, {"frequency_cm-1": 555, "symmetry": "E", "area_percent_of_strongest": 22, "kinetic_energy_and_motion": "Be 80%, P 20%; stretches Be–P"}, {"frequency_cm-1": 594, "symmetry": "B", "area_percent_of_strongest": 3, "kinetic_energy_and_motion": "Be 82%, P 18%; stretches Be–P"}], "optical_modes_by_where_symmetry_allows_them": {"Raman": "3A", "Raman and infrared": "6B + 6E"}, "mean_electronic_permittivity": 9.74}, "ground_state": {"method": "r²SCAN", "program": "dft", "energy_above_hull_meV_per_atom": 15, "magnetic_order": "none"}, "notes_on_the_results": {"notes": ["In the vibration at 326 cm⁻¹, with the largest move of an atom taken as 0.1 Å, the first-order changes of length include 0.00 to +0.08 Å for Be–P (2.18 to 2.20 Å long, and changing most at 2.18), −0.03 Å for Ge–P (2.35 Å long) and −0.07 Å for Sn–P (2.49 Å long).", "For the three strongest lines, the sites with at least 15% of the kinetic energy are: P (100%) in the A line at 326 cm⁻¹; P (86%) in the B line at 379 cm⁻¹; Be1 (58%), Be2 (22%) and P (20%) in the E line at 555 cm⁻¹. An element's sites are numbered in the structure's order.", "With a least direct gap of only 1.44 eV in r²SCAN, the Raman strengths are rough, and in our test a gap of 1.2 eV gave ZnO the wrong strongest line. They grow fast as a gap narrows, so any error in the gap shows in them, and a laser of 2.33 eV that is near the real gap, or above it, gives other strengths, by resonance.", "Polar modes are given at their transverse frequencies, with only the Raman area that is scattered within about 15 cm⁻¹ of those. Their longitudinal and oblique waves scatter at other frequencies, up to 609 cm⁻¹, and are left out of the lines, the total and the shares.", "A separate calculation of its harmonic spectrum, by frozen waves, found no imaginary mode at its own wavevectors."]}, "run_times": {"this_property": ["r²SCAN DFPT Γ-point phonons, permittivity and Born charges with their ground state (8 atoms, 144 k-points, further k-points of its own for the field's response): 26 s on 16 vCPUs (AMD EPYC).", "r²SCAN DFPT Raman tensors and χ⁽²⁾ with their ground state (8 atoms, 5×5×5 k-mesh, 10×10×10 k-mesh for the density and further k-points of its own for the field's response): 3.0 min on 16 vCPUs (AMD EPYC).", "Together these used 55 vCPU-minutes."]}}